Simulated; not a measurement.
{"formula": "KCuMgS2", "space_group": "P2/c", "property": "effective masses", "method": {"name": "r²SCAN without spin–orbit coupling or phonons, as the bare bands' conductivity masses, averaged over each edge's carriers at 300 K", "program": "Our DFT code and BoltzTraP2 26.3.1", "known_error": "In our tests against HSE06 with spin–orbit coupling, r²SCAN's mean masses were 8% off for the electrons of 12 semiconductors and 13% off for the holes of nine, which were mostly too light."}, "notes": ["A carrier's mass is the harmonic mean over directions.", "The distance to the next band is the least at one k-point, among the states within 0.1 eV of the edge.", "Coordinates of k are in the reciprocal axes of the conventional cell.", "The remaining notes are on the crystal's structure and ground state.", "r²SCAN puts Cu's and Ag's filled d levels too high, so such a compound's gap is typically 0.6 to 1.1 eV too narrow, and can close."], "caution": "Some of these results are doubtful; see the notes after them.", "values": {"electron_mass_mₑ": 0.69, "electron_masses_by_direction_mₑ": {"at 8° from [101]": 0.47, "at 14° from [10−1]": 0.83, "along b": 0.98}, "electron_density_of_states_mass_mₑ": 0.92, "effective_density_of_conduction_states_at_300_K_per_cm3": 2.2e+19, "conduction_bottom_at": "near k = (0, 0.06, 0)", "distance_to_the_next_conduction_band_eV": 0.21, "hole_mass_mₑ": 1.7, "hole_masses_by_direction_mₑ": {"at 4° from c": 1.1, "along b": 1.6, "at 4° from the normal to the bc plane": 5.2}, "hole_density_of_states_mass_mₑ": 3.4, "effective_density_of_valence_states_at_300_K_per_cm3": 1.6e+20, "valence_top_at": "zone-boundary point k = (0.5, 0, 0)", "distance_to_the_next_valence_band_eV": 0.04}, "structure": {"cell": {"a": 7.121, "b": 5.382, "c": 6.436, "beta": 106.79}, "sites": [["K", "2e", 0, 0.2762, 0.25], ["Cu", "2b", 0.5, 0.5, 0], ["Mg", "2f", 0.5, 0.9954, 0.25], ["S", "4g", 0.2815, 0.216, 0.9321]], "relaxed_in": "r²SCAN", "starting_structure": "a calculated one from the Alexandria database"}, "ground_state": {"method": "r²SCAN", "program": "our DFT code", "energy_above_hull_meV_per_atom": 21, "magnetic_order": "none"}, "repeats": [{"of": "a calculation of effective masses", "report": ["Carrier masses, on the structure that our DFT code relaxed, by BoltzTraP2 on VASP's bands in r²SCAN without spin–orbit coupling, whose gap is 2.79 eV. They are averaged over the carriers in all of a band edge's valleys at 300 K, with one relaxation time. Below, k is in the reciprocal axes of the conventional cell.", "Electrons, whose edge lies at a point near k = (0, 0.06, 0): 0.47 mₑ at 8° from [101], 0.82 at 14° from [10−1] and 0.98 along b, with a harmonic mean of 0.69. Their density-of-states mass, with all bands and valleys, is 0.92 mₑ. At the edge's own wavevector, the next band lies 0.30 eV higher. Among the states within 0.1 eV of the edge, that vertical distance falls to about 0.20 eV.", "Holes, whose edge lies at the zone-boundary point k = (0.5, 0, 0): 1.11 mₑ at 4° from c, 1.60 along b and 5.04 at 4° from the normal to the bc plane, with a harmonic mean of 1.74. Their density-of-states mass, with all bands and valleys, is 3.47 mₑ. At the edge's own wavevector, the next band lies 0.11 eV lower. Among the states within 0.1 eV of the edge, that vertical distance falls to about 0.04 eV.", "Each run chooses its own uniform k-mesh, which here has 240 points, so part of any difference from another run may be the mesh's."], "run_times": {"this_calculation": ["BoltzTraP2, band interpolation and Boltzmann transport (10 atoms, 6 bands, 595 irreducible k-points): 26 s on 4 vCPUs (AMD EPYC)."]}}], "notes_on_the_results": {"notes": ["HSE06 puts the valence top at zone-boundary point k = (0, 0.5, 0), so the holes' masses may differ from these."]}, "run_times": {"this_property": ["Our DFT code, r²SCAN single point with band energies, 2 runs (10 atoms, 48 k-points): 10 s (bands at 1 k-point) and 19 s (bands at 74 k-points) on 4 vCPUs (Intel Xeon).", "Our DFT code, r²SCAN single point with band energies, 4 runs (10 atoms, 48 k-points): from 9 s (bands at 256 k-points) to 18 s (bands at 295 k-points) on 16 vCPUs (Intel Xeon), summing to 55 s.", "BoltzTraP2, band interpolation and Boltzmann transport (10 atoms, 6 bands, 593 irreducible k-points): 10 s on 4 vCPUs (AMD EPYC).", "Together these used 17 vCPU-minutes."]}}